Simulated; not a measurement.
{"formula": "CrCl3", "space_group": "R-3", "property": "relaxed structure and formation energy", "method": {"name": "r²SCAN+U+rVV10 (U = 1 eV on Cr)", "program": "dft", "known_error": "On oxides and halides with a U in our tests, it missed measured formation enthalpies by 0.03 eV per atom and volumes by 2% on average. Its competing phases and elements may have used any of our builds. Put on one zero, their energies agreed within 0.13 meV per atom in nine of ten, but about one magnetic run in fifty ended in another state."}, "notes": ["A learned potential took the relaxation's first steps, and DFT finished it. No distortion of lower symmetry was looked for, except any that an order of spins or orbitals brings, so the crystal may be unstable against one.", "The hull is built from a list of measured and predicted phases of these elements, in the same method. Most of those were relaxed by a learned potential and then loosely by DFT, which in a few left the potential's cell as it was.", "The energies of the metals with a U, and of O₂, F₂ and Cl₂, each have a shift that is fitted to measured formation enthalpies.", "The formation energy is relative to Cr's fitted energy and Cl₂'s fitted energy.", "In our tests on five chlorides and bromides, the gap in r²SCAN with a U was up to 1.5 eV too narrow.", "r²SCAN+U+rVV10 can choose the wrong magnetic order, or give one to a crystal that really has none."], "caution": "Some of these results are doubtful; see the notes after them.", "structure": {"cell": {"a": 5.973, "c": 17.251}, "sites": [["Cr", "6c", 0, 0, 0.1665], ["Cl", "18f", 0.0007, 0.3532, 0.4226]], "relaxed_in": "r²SCAN+U+rVV10 (U = 1 eV on Cr)", "before_relaxation": {"source": "a calculated one from the Materials Project", "space_group": "R-3", "cell": {"a": 5.996, "c": 17.885}, "sites": [["Cr", "6c", 0, 0, 0.1665], ["Cl", "18f", 0.0003, 0.356, 0.4253]]}}, "values": {"formation_energy_eV_per_atom": -1.428, "energy_above_hull_meV_per_atom": 0, "band_gap_eV": 2.63, "gap_is_direct": false, "least_direct_gap_eV": 2.69, "density_g_per_cm3": 2.96, "volume_Å3_per_atom": 22.21, "magnetic_order": "ferromagnetic", "kind_of_order_is_decided_in_this_method": false, "net_moment_μB_per_formula_unit": 3.0, "dimensions_of_bonding": 2, "is_polar": false, "nearest_neighbours_Å": {"Cr–Cl": 2.35}, "neighbours": {"Cr": "6 Cl at 2.35 Å [CrCl₆ octahedron, angles 86 to 93°]", "Cl": "2 Cr at 2.35 Å (94° apart)"}, "shortest_distances_of_other_pairs_Å": {"Cr–Cr": 3.45}, "lowest_mixture_of_other_formulas": [{"formula": "CrCl4", "space_group": "P-31m", "share_of_atoms": 0.625, "formation_energy_eV_per_atom": -1.008, "structure_is_by_analogy": true}, {"formula": "CrCl2", "space_group": "Pnnm", "share_of_atoms": 0.375, "formation_energy_eV_per_atom": -1.346, "structure_is_from": "the Materials Project"}], "energy_above_that_mixture_meV_per_atom": -293}, "measured": ["Measured on CrCl3 (hexagonal): density 2.87 g/cm³ (298 K).", "Measured on CrCl3 (phase not stated): density 2.8 g/cm³.", "Measured on CrCl3 (phase not stated): formation enthalpy -133 kcal/mol (298 K).", "Measured on CrCl3 (phase not stated): formation enthalpy -556.5 kJ/mol, or -1.442 eV/atom (298 K).", "Measured: optical gap 1.76 eV (single crystal, low-temperature absorbance).", "Measured: saturation moment per atom 0.75 μB (rhombohedral low-temperature phase, in a saturating field, 2 K, magnetization).", "Measured: saturation moment per atom 0.72 μB (in a saturating field, magnetometry).", "Measured on CrCl3 (P3212): volume 22.60 Å³/atom (diffraction)."], "notes_on_the_results": {"notes": ["Through its 6 Cl, Cr shares edges with 3 Cr.", "The strongest bonds, judged by their lengths, form layers, and the shortest contact between those is Cl–Cl at 3.64 Å.", "Another structure of this formula, one from the Materials Project in space group C2/m, is level with the crystal, and has nearly the same volume.", "The relaxed crystal is itself among the listed phases, one from the Materials Project, and the Materials Project or the COD lists a sample in its space group.", "The magnetic order is undecided, since the lowest states are too close to rank with confidence.", "The gap depends on the order: in r²SCAN+U+rVV10 and on the same k-points, another state, with opposed spins and no net moment, has a gap that is 0.15 eV wider.", "Occupations of the d shells' natural orbitals, out of 1 for each spin, with U = 1 eV on Cr: Cr, majority 0.99 × 2, 0.98, 0.38 × 2 and minority 0.26 × 2, 0.08 × 3.", "The band gap is indirect, from the zone-boundary point k = (0.5, 0, 0.5) to a point near k = (0.2, 0.28, 1.08). Both edges of the gap belong to the majority spin. The least direct gap within one spin lies at a point near k = (0.35, 0.13, 0.97). Here k is in the reciprocal axes of the conventional cell."]}, "run_times": {"relaxation_and_ground_state": ["r²SCAN+U+rVV10 single point, 6 runs: from 6 s (8 atoms, 4×4×4 k-mesh, light settings) to 10 s (16 atoms, 32 k-points, spin-polarised, light settings) on 4 vCPUs (AMD EPYC), summing to 47 s.", "r²SCAN+U+rVV10 single point, 5 runs (spin-polarised, light settings): from 6 s (16 atoms, 32 k-points) to 11 s (32 atoms, 16 k-points) on 16 vCPUs (AMD EPYC), summing to 42 s.", "r²SCAN+U+rVV10 relaxation, 5 runs (spin-polarised): from 7 s (8 atoms, 4×4×4 k-mesh, 2 steps) to 16 s (16 atoms, 196 k-points, 2 steps) on 16 vCPUs (AMD EPYC), summing to 58 s.", "r²SCAN+U+rVV10 single point with band energies, 3 runs (8 atoms, 392 k-points, spin-polarised): from 11 s (bands at 30 k-points) to 14 s (bands at 84 k-points) on 16 vCPUs (AMD EPYC), summing to 38 s.", "Together these used 40 vCPU-minutes."]}}